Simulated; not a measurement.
{"formula": "Sc2HfTaC4", "space_group": "P2/m", "property": "plasma frequency and Fermi velocity", "method": {"name": "r²SCAN", "program": "The DFT code and BoltzTraP2 26.3.1", "known_error": "In our tests on 28 metals, its plasma frequencies missed the measured ones by 13% in the median and were mostly too high, most of all in the magnets Fe and FeSn, at 1.7 and 2.6 times the measured."}, "notes": ["BoltzTraP2 interpolated the bands from 562 irreducible k-points. The sums over the Fermi surface are at 300 K, without spin–orbit coupling. The plasma frequency is Drude's, unscreened. All electrons are taken to have one mean free path λ, which isn't calculated. Correlations that make electrons heavier are left out."], "values": {"plasma_frequency_eV": 4.89, "rms_fermi_velocity_1e5_m_per_s": 6.06, "resistivity_times_mean_free_path_1e-16_ohm_m2": 12.9, "lowest_plasma_frequency_eV": 4.78, "highest_plasma_frequency_eV": 4.95, "resistivity_times_mean_free_path_along_best_axis_1e-16_ohm_m2": 12.6, "resistivity_times_mean_free_path_along_worst_axis_1e-16_ohm_m2": 13.1}, "structure": {"cell": {"a": 5.618, "b": 3.242, "c": 5.645, "beta": 109.3}, "sites": [["Sc", "1a", 0, 0, 0], ["Sc", "1e", 0.5, 0.5, 0], ["Hf", "1f", 0, 0.5, 0.5], ["Ta", "1g", 0.5, 0, 0.5], ["C", "2m", 0.2533, 0, 0.7382], ["C", "2n", 0.2607, 0.5, 0.2638]], "relaxed_in": "r²SCAN", "starting_structure": "a calculated one from the Alexandria database"}, "ground_state": {"method": "r²SCAN", "program": "dft", "energy_above_hull_meV_per_atom": 50, "magnetic_order": "none"}, "notes_on_the_results": {"notes": ["The plasma frequency is 4.95 eV at 9° from a, 4.94 along b and 4.78 at 9° from the normal to the ab plane, with a root mean square of 4.89. On their own k-mesh, these sums have 0.30 states per eV and atom at the Fermi level.", "The resistivity times λ is 12.6 × 10⁻¹⁶ Ω m² at 4° from [10−1], 12.9 at 4° from [101] and 13.1 along b, with a harmonic mean of 12.9."]}, "run_times": {"this_property": ["r²SCAN single point with band energies, 3 runs (8 atoms, 432 k-points): from 8 s (bands at 200 k-points) to 12 s (bands at 320 k-points) on 16 vCPUs (AMD EPYC), summing to 29 s.", "BoltzTraP2, band interpolation and Boltzmann transport, 2 runs (8 atoms, 7 bands): 7 s (200 irreducible k-points) and 8 s (562 irreducible k-points) on 4 vCPUs (Intel Xeon).", "Together these used 8.7 vCPU-minutes."]}}